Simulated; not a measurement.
{"formula": "HfTe", "space_group": "P4/nmm", "property": "orbital make-up of the electronic states", "method": {"name": "r²SCAN+rVV10, with Löwdin's projections of the states", "program": "our DFT code", "known_error": "In our tests on 61 crystals, our DFT code and VASP agreed within 0.05 eV on a centre and 1 point on a share nine times in ten, but another choice of orbitals often changes a share by 10 to 60% of itself, and typically moves a centre by 0.1 eV, or by 0.3 for an early metal's d and 0.7 for a metal's p."}, "notes": ["Our DFT code projects the states on free atoms' orbitals, made orthogonal by Löwdin's method, and our own script averages over energy, so counts and shares are approximate.", "A shell's centre is the mean energy of the middle 80% of its filled states, over all its element's atoms, and its marks are the means around their 10% and 90% points. Its count includes its share of the bonds, so a formally empty shell has one too.", "Energies are from the Fermi level, and states are counted down to −17 eV. A shell may have gaps between its marks, so its centre is a mean and needn't be a level. Weight in a distant band can pull a mark far out, and the centre too.", "Densities of states are of both spins, and are converged to about 5%, except beside narrow peaks and in dips. Those at the Fermi level are averaged over about 0.1 eV, so beside a steep edge they take in its tail.", "The rest of the states lies in shells that aren't named, such as most elements' outer s, or in no orbital, as between the atoms. Most metals' empty p shells aren't projected on, so their neighbours' counts and shares take in part of that weight.", "These states are calculated without spin–orbit coupling, which would split Hf 5d and Te 5p."], "caution": "The crystal's structure or ground state is in some doubt; see the notes after the results.", "values": {"filled_shells": {"Hf 5d": {"electrons_per_atom": 3.2, "centre_eV": -3.1, "lower_mark_eV": -8.0, "upper_mark_eV": -0.9}, "Te 5s": {"electrons_per_atom": 1.7, "centre_eV": -12.8, "lower_mark_eV": -13.6, "upper_mark_eV": -8.4}, "Te 5p": {"electrons_per_atom": 4.3, "centre_eV": -4.52, "lower_mark_eV": -6.5, "upper_mark_eV": -2.5}}, "states_at_the_fermi_level_per_eV_per_atom": 0.56, "mean_states_per_eV_per_atom_in_ranges_from_the_fermi_level": {"−1.5 to 0 eV": 0.21, "−0.3 to 0 eV": 0.37, "0 to 0.3 eV": 0.76, "0 to 1.5 eV": 0.86}, "shares_at_the_fermi_level_percent": {"Hf 5d": 82, "Te 5p": 9, "Te 5s": 1, "the rest": 8}, "states_at_the_fermi_level_per_eV_per_atom_of_its_element": {"Hf 5d": 0.91, "Te 5s": 0.015, "Te 5p": 0.1}}, "structure": {"origin_choice": 2, "cell": {"a": 3.707, "c": 7.201}, "sites": [["Hf", "2c", 0.25, 0.25, 0.1197], ["Te", "2c", 0.25, 0.25, 0.6987]], "relaxed_in": "r²SCAN+rVV10", "starting_structure": "a calculated one from the Alexandria database"}, "ground_state": {"method": "r²SCAN+rVV10", "program": "our DFT code", "energy_above_hull_meV_per_atom": 12, "magnetic_order": "none"}, "notes_on_the_results": {"notes": ["Within 1.5 eV of the Fermi level the density of states, per eV and atom and averaged over about 0.1 eV, is highest (1.15) at +0.60 eV. Within 1.5 eV of the Fermi level it is lowest (0.14) at −0.65 eV.", "The remaining notes are on the crystal's structure and ground state.", "Only estimates put some other structures of this formula higher, so one may still be lower. They rest partly on a stored DFT result in our DFT code's r²SCAN+D4, shifted by a fit to the scale of our DFT code's r²SCAN+rVV10, and partly on a structure that a learned potential relaxed, and DFT didn't."]}, "run_times": {"this_property": ["Our DFT code, r²SCAN+rVV10 single point with density of states (4 atoms, 500 k-points, 2,916-point k-mesh for the density of states): 29 s on 4 vCPUs (AMD EPYC)."]}}